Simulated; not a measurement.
{"formula": "MgCm2IrO6", "space_group": "P2_1/c", "property": "electric field gradients and quadrupole couplings", "method": {"name": "r²SCAN", "program": "dft", "known_error": "These runs use the DFT code's usual PAW data, as the ground state did."}, "notes": ["The gradients are for atoms at rest. Vzz is the tensor's principal value of largest size. A coupling is the size of eQVzz/h, for the isotope's tabulated quadrupole moment Q (Stone, IAEA, INDC(NDS)-0833, 2021). A site's number counts its element's sites in the structure's order.", "Spin–orbit coupling is left out, which can move the gradients at and beside Cm and Ir. In our tests it moved some heavy elements' by next to nothing, and Bi's in Bi₂Se₃ by over half.", "The gradients are those of the magnetic state, whose order, uneven filling of the orbitals or slight distortion can give a site a gradient or an asymmetry that the structure's symmetry forbids. Where it makes a site's atoms differ, the largest is given. An NQR line leaves out the hyperfine field of that order, which would split it.", "The gradient at Ir depends on how its open d shell is filled, which spin–orbit coupling, left out here, can change. In our tests on four salts of Fe with nearly degenerate d orbitals, the splittings were mostly 1.6 to 3 times too large.", "The remaining notes are on the crystal's structure and ground state.", "Nearly all the compounds of Cm from which the hull is built are copies of like elements' compounds, so a missing competing phase is likelier than usual.", "Without a U, r²SCAN can turn an insulating oxide or halide with moments into a metal.", "The magnetic orders were compared without spin–orbit coupling, which is strong on Ir, and can change which is lowest.", "r²SCAN can give a metal moments that are too large, or that the real one lacks, and can choose the wrong order."], "caution": "Some of these results are doubtful; see the notes after them.", "structure": {"cell": {"a": 5.418, "b": 5.728, "c": 9.456, "beta": 125.07}, "sites": [["Mg", "2a", 0, 0, 0], ["Cm", "4e", 0.2675, 0.065, 0.7481], ["Ir", "2d", 0.5, 0, 0.5], ["O", "4e", 0.1511, 0.0303, 0.2527], ["O", "4e", 0.2492, 0.7019, 0.0535], ["O", "4e", 0.3637, 0.2047, 0.0526]], "relaxed_in": "r²SCAN", "starting_structure": "a guess, made by putting other elements into another crystal's structure, with its cell estimated from like compounds, by learned potentials and a fit to DFT's volumes"}, "values": {"sites": {"Mg": {"Vzz_1e21_V_per_m2": 0.64, "asymmetry": 0.24, "isotope": "25Mg", "quadrupole_coupling_size_MHz": 3.08, "highest_NQR_line_MHz": 0.913}, "Cm": {"Vzz_1e21_V_per_m2": null}, "Ir": {"Vzz_1e21_V_per_m2": -24.7, "asymmetry": 0.28, "Vzz_axis": "at 81° to its shortest bond (to O)", "isotope": "191Ir", "quadrupole_coupling_size_MHz": 488, "highest_NQR_line_MHz": 247}, "O1": {"Vzz_1e21_V_per_m2": 7.1, "asymmetry": 0.32, "isotope": "17O", "quadrupole_coupling_size_MHz": 4.39, "highest_NQR_line_MHz": 1.29}, "O2": {"Vzz_1e21_V_per_m2": 8.12, "asymmetry": 0.36, "isotope": "17O", "quadrupole_coupling_size_MHz": 5.02, "highest_NQR_line_MHz": 1.47}, "O3": {"Vzz_1e21_V_per_m2": 7.62, "asymmetry": 0.52, "isotope": "17O", "quadrupole_coupling_size_MHz": 4.72, "highest_NQR_line_MHz": 1.35}}}, "ground_state": {"method": "r²SCAN", "program": "dft", "energy_above_hull_meV_per_atom": 3, "magnetic_order": "ferrimagnetic", "kind_of_order_is_decided_in_this_method": false}, "notes_on_the_results": {"notes": ["In 10²¹ V/m², Vzz comes out as −26.6 (asymmetry 0.06) at Cm. That isn't given as a value, since the f shell may be partly filled, and this calculation can't be relied on for which of its orbitals are filled.", "By Löwdin's projections in the DFT code, Ir's d orbitals hold 7.06 electrons, and dxy + dx²−y² − (dxz + dyz)/2 − dz² is −0.43, with z along the axis of Vzz. These counts move charge from anions to cations, so they compare only between sites with like neighbours, and to about 0.03 electron. A positive imbalance makes Vzz more positive, but uneven p orbitals, which aren't counted, often outweigh it.", "The gradient at Ir is less sure than the known error says.", "At Mg, O1, O2 and O3, a coarser mesh of k-points may change the gradient by up to a quarter, or by 0.04 × 10²¹ V/m² where it is small.", "The remaining notes are on the crystal's structure and ground state.", "The magnetic order is undecided, since the lowest states are too close to rank with confidence.", "The gap depends on the order: in r²SCAN and on the same k-points, another state, with opposed spins and no net moment, has a gap of 0.21 eV.", "We don't give the band gap with spin–orbit coupling, which is in doubt."]}, "run_times": {"this_property": ["r²SCAN single point with electric field gradients (20 atoms, 768 k-points, spin-polarised): 3.8 min on 16 vCPUs (Intel Xeon).", "r²SCAN single point with electric field gradients on a coarser k-mesh as a check (20 atoms, 378 k-points, spin-polarised): 2.1 min on 16 vCPUs (Intel Xeon).", "r²SCAN single point (20 atoms, 420 k-points, spin-polarised): 1.8 min on 16 vCPUs (Intel Xeon).", "Together these used 2.1 vCPU-hours."]}}